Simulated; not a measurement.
{"formula": "Nb2O5", "space_group": "P2_1/m", "property": "infrared spectrum", "method": {"name": "r²SCAN+rVV10, from the harmonic vibrations at Γ and the Born charges, with the response to a field in r²SCAN", "program": "dft", "known_error": "In our tests of r²SCAN on 200 measured infrared and Raman lines of 41 crystals, half of the frequencies were within 1.6% and nine in ten within 7%, soft ones worst, but no intensity was compared with a measurement."}, "notes": ["By symmetry, the optical modes are 14Ag + 7Bg, seen in Raman spectra alone; and 6Au + 12Bu, seen in infrared spectra alone.", "Only a few kinds of bond are examined in naming a mode's motion, so it may also stretch others.", "The lines are at their harmonic, transverse frequencies. Stability away from Γ wasn't calculated. Intensities are areas, averaged over directions and for a mole of the formula as it's written. A relative one has the largest as 100, and is null where symmetry forbids the line. Brackets give the direction of the field that is absorbed. Only the main shares of the kinetic energy are given.", "The remaining notes are on the crystal's structure and ground state.", "In a wide-gap oxide of Ti, V, Nb, Ta, Mo or W, the gap in r²SCAN+rVV10 is typically 0 to 15% below the measured edge of absorption, by our tests."], "caution": "Some of these results are doubtful; see the notes after them.", "structure": {"cell": {"a": 6.658, "b": 3.792, "c": 6.843, "beta": 90.36}, "sites": [["Nb", "2e", 0.1984, 0.25, 0.106], ["Nb", "2e", 0.734, 0.25, 0.3088], ["O", "2e", 0.0327, 0.25, 0.3223], ["O", "2e", 0.251, 0.25, 0.7914], ["O", "2e", 0.459, 0.25, 0.1729], ["O", "2e", 0.6712, 0.25, 0.5511], ["O", "2e", 0.8585, 0.25, 0.9682]], "relaxed_in": "r²SCAN+rVV10", "starting_structure": "a calculated one from the Materials Project"}, "values": {"infrared_active_lines": 18, "strongest_line_cm-1": 478, "its_intensity_km_per_mol": 2829, "total_intensity_km_per_mol": 10847, "highest_polar_longitudinal_frequency_cm-1": 1025, "lines": [{"frequency_cm-1": 96, "symmetry": "Bg", "relative_intensity": null, "raman_active": true, "kinetic_energy": "Nb 90%"}, {"frequency_cm-1": 97, "symmetry": "Ag", "relative_intensity": null, "raman_active": true, "kinetic_energy": "Nb 87%"}, {"frequency_cm-1": 113, "symmetry": "Au (∥ b)", "relative_intensity": 2, "raman_active": false, "kinetic_energy": "Nb 80%, O 20%"}, {"frequency_cm-1": 141, "symmetry": "Bg", "relative_intensity": null, "raman_active": true, "kinetic_energy": "Nb 93%"}, {"frequency_cm-1": 159, "symmetry": "Ag", "relative_intensity": null, "raman_active": true, "kinetic_energy": "Nb 78%, O 22%"}, {"frequency_cm-1": 162, "symmetry": "Bu (⊥ b)", "relative_intensity": 2, "raman_active": false, "kinetic_energy": "O 77%, Nb 23%"}, {"frequency_cm-1": 180, "symmetry": "Au (∥ b)", "relative_intensity": 13, "raman_active": false, "kinetic_energy": "O 69%, Nb 31%"}, {"frequency_cm-1": 184, "symmetry": "Bg", "relative_intensity": null, "raman_active": true, "kinetic_energy": "O 96%"}, {"frequency_cm-1": 197, "symmetry": "Ag", "relative_intensity": null, "raman_active": true, "kinetic_energy": "Nb 73%, O 27%"}, {"frequency_cm-1": 212, "symmetry": "Bu (⊥ b)", "relative_intensity": 0, "raman_active": false, "kinetic_energy": "Nb 57%, O 43%"}, {"frequency_cm-1": 222, "symmetry": "Bu (⊥ b)", "relative_intensity": 44, "raman_active": false, "kinetic_energy": "Nb 55%, O 45%"}, {"frequency_cm-1": 228, "symmetry": "Ag", "relative_intensity": null, "raman_active": true, "kinetic_energy": "O 90%"}, {"frequency_cm-1": 248, "symmetry": "Au (∥ b)", "relative_intensity": 18, "raman_active": false, "kinetic_energy": "O 94%"}, {"frequency_cm-1": 251, "symmetry": "Ag", "relative_intensity": null, "raman_active": true, "kinetic_energy": "Nb 68%, O 32%"}, {"frequency_cm-1": 263, "symmetry": "Bu (⊥ b)", "relative_intensity": 1, "raman_active": false, "kinetic_energy": "O 91%"}, {"frequency_cm-1": 277, "symmetry": "Au (∥ b)", "relative_intensity": 0, "raman_active": false, "kinetic_energy": "O 99%"}, {"frequency_cm-1": 278, "symmetry": "Ag", "relative_intensity": null, "raman_active": true, "kinetic_energy": "O 95%"}, {"frequency_cm-1": 290, "symmetry": "Bg", "relative_intensity": null, "raman_active": true, "kinetic_energy": "O 99%"}, {"frequency_cm-1": 300, "symmetry": "Bg", "relative_intensity": null, "raman_active": true, "kinetic_energy": "O 96%"}, {"frequency_cm-1": 304, "symmetry": "Bu (⊥ b)", "relative_intensity": 2, "raman_active": false, "kinetic_energy": "O 56%, Nb 44%"}, {"frequency_cm-1": 304, "symmetry": "Ag", "relative_intensity": null, "raman_active": true, "kinetic_energy": "O 98%"}, {"frequency_cm-1": 323, "symmetry": "Bu (⊥ b)", "relative_intensity": 4, "raman_active": false, "kinetic_energy": "O 98%"}, {"frequency_cm-1": 343, "symmetry": "Ag", "relative_intensity": null, "raman_active": true, "kinetic_energy": "O 96%"}, {"frequency_cm-1": 412, "symmetry": "Ag", "relative_intensity": null, "raman_active": true, "kinetic_energy": "O 87%"}, {"frequency_cm-1": 441, "symmetry": "Bu (⊥ b)", "relative_intensity": 25, "raman_active": false, "kinetic_energy": "O 81%, Nb 19%"}, {"frequency_cm-1": 464, "symmetry": "Ag", "relative_intensity": null, "raman_active": true, "kinetic_energy": "O 97%"}, {"frequency_cm-1": 478, "symmetry": "Au (∥ b)", "relative_intensity": 100, "raman_active": false, "kinetic_energy": "O 92%", "motion": "stretches Nb–O"}, {"frequency_cm-1": 495, "symmetry": "Bu (⊥ b)", "relative_intensity": 12, "raman_active": false, "kinetic_energy": "O 93%"}, {"frequency_cm-1": 525, "symmetry": "Bu (⊥ b)", "relative_intensity": 14, "raman_active": false, "kinetic_energy": "O 92%", "motion": "stretches Nb–O"}, {"frequency_cm-1": 527, "symmetry": "Bg", "relative_intensity": null, "raman_active": true, "kinetic_energy": "O 94%", "motion": "stretches Nb–O"}, {"frequency_cm-1": 538, "symmetry": "Ag", "relative_intensity": null, "raman_active": true, "kinetic_energy": "O 88%"}, {"frequency_cm-1": 607, "symmetry": "Au (∥ b)", "relative_intensity": 4, "raman_active": false, "kinetic_energy": "O 96%", "motion": "stretches Nb–O"}, {"frequency_cm-1": 641, "symmetry": "Bg", "relative_intensity": null, "raman_active": true, "kinetic_energy": "O 98%", "motion": "stretches Nb–O"}, {"frequency_cm-1": 653, "symmetry": "Bu (⊥ b)", "relative_intensity": 96, "raman_active": false, "kinetic_energy": "O 80%, Nb 20%", "motion": "stretches Nb–O"}, {"frequency_cm-1": 695, "symmetry": "Ag", "relative_intensity": null, "raman_active": true, "kinetic_energy": "O 79%, Nb 21%", "motion": "stretches Nb–O"}, {"frequency_cm-1": 889, "symmetry": "Bu (⊥ b)", "relative_intensity": 34, "raman_active": false, "kinetic_energy": "O 94%", "motion": "stretches Nb–O"}, {"frequency_cm-1": 900, "symmetry": "Ag", "relative_intensity": null, "raman_active": true, "kinetic_energy": "O 91%", "motion": "stretches Nb–O"}, {"frequency_cm-1": 967, "symmetry": "Ag", "relative_intensity": null, "raman_active": true, "kinetic_energy": "O 86%", "motion": "stretches Nb–O"}, {"frequency_cm-1": 980, "symmetry": "Bu (⊥ b)", "relative_intensity": 13, "raman_active": false, "kinetic_energy": "O 88%", "motion": "stretches Nb–O"}]}, "ground_state": {"method": "r²SCAN+rVV10", "program": "dft", "energy_above_hull_meV_per_atom": 68, "magnetic_order": "none"}, "notes_on_the_results": {"notes": ["The second strongest line, at 653 cm⁻¹, is 96% as strong as the strongest, so a small error could make them change places.", "The Born charges, as means over directions and each element's atoms, are 6.17 for Nb and −2.47 for O. A line's dipole needn't follow from the mean Born charges, since their principal values run from 4.94 to 7.19 for Nb and from −6.07 to −0.82 for O.", "The remaining notes are on the crystal's structure and ground state.", "The crystal's relaxation moved far from the starting structure.", "The crystal lies 68 meV per atom above another structure of this formula, a measured one (COD 1528678) in space group C2/c."]}, "run_times": {"this_property": ["r²SCAN+rVV10 finite-difference Γ-point phonons with their ground state (14 atoms, 48 k-points): 48 s on 16 vCPUs (AMD EPYC).", "r²SCAN DFPT permittivity and Born charges with their ground state (14 atoms, 48 k-points, further k-points of its own for the field's response): 11 s on 16 vCPUs (AMD EPYC).", "Together these used 16 vCPU-minutes."]}}